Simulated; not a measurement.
{"formula": "BiInO3", "space_group": "Pna2_1", "property": "point defect", "of": {"defect": "Bi vacancy"}, "method": {"name": "r²SCAN supercell at one k-point, searched from several starting structures in PBEsol, corrected for its size, and set against HSE06's band edges", "program": "VASP 6.6.1, with our DFT code for the band edges and the permittivity, and pydefect 0.10.1 for the correction", "known_error": "This sort of defect wasn't checked systematically, but donors' levels deeper than 0.1 eV were 0.4 eV from measured ones on average, and anion vacancies' 0.6 eV; formation energies were 0.5 eV off for Schottky and Frenkel pairs, nearly all in halides, and a like calculation of neutral oxygen vacancies was 0.8 eV off."}, "notes": ["Charges from +1 to −3 were calculated, in a supercell of 80 atoms whose images lie 11.2 Å apart. There, at one mean-value k-point, away from Γ, VASP relaxed 47 defect structures with PBEsol, and then, with r²SCAN, the best at each charge that the defect held. A relaxation stops, often at its first step in the second functional, once it is predicted to gain under 4 meV more in the first or 8 meV in the second, and that gain is counted. One that runs out of steps may have up to 50 meV left. The size correction (after Kumagai and Oba) uses a static permittivity of 18 to 79 by axis.", "At a charge of −1 or above, the vacancy's holes can bond the anions around it in many ways. So further starting structures brought those anions together, or moved one towards the empty site. The most promising new structures, if any, were also relaxed in r²SCAN, and count where it finds them clearly lower. A still lower one isn't ruled out.", "In such a compound of Bi, HSE06's gap may be too wide as well as too narrow, and the levels' depths err with it. The edges' error also passes into the formation energies of charged states, and of those with a shallow or localised carrier.", "The remaining notes are on the crystal's structure and ground state.", "With spin–orbit coupling a gap in r²SCAN is usually too narrow, so it needn't be nearer the real one than the gap without."], "caution": "Some of these results are doubtful; see the notes after them.", "structure": {"cell": {"a": 5.965, "b": 5.624, "c": 8.436}, "sites": [["Bi", "4a", 0.062, 0.0049, 0], ["In", "4a", 0.0023, 0.5023, 0.2208], ["O", "4a", 0.0457, 0.611, 0.4619], ["O", "4a", 0.1671, 0.163, 0.2254], ["O", "4a", 0.2045, 0.197, 0.6427]], "relaxed_in": "r²SCAN", "starting_structure": "a calculated one from the Materials Project"}, "values": {"host_band_gap_eV": 4.18, "stable_charges": null, "transition_levels": [{"charges": "-2/-3", "above_valence_band_eV": null, "below_conduction_band_eV": null}], "formation_energy_with_fermi_level_at_valence_band_top_eV": {"-2": null, "-3": 6.88}, "formation_energy_with_fermi_level_in_mid_gap_eV": 0.61, "growth_for_these_energies": {"favours_the_defect": "most", "chemical_potentials_from_elements_at_0_K_eV": {"Bi": -1.56}, "in_equilibrium_with": ["the phases into which the crystal would decompose, in its place", "O₂ gas at 1000 K and 1 bar", "solid Bi₂O₃ from the Materials Project"]}, "opposite_growth": {"chemical_potentials_from_elements_at_0_K_eV": {"Bi": 0.0}, "in_equilibrium_with": ["the phases into which the crystal would decompose, in its place", "elemental Bi"], "adds_to_formation_energy_eV": 1.56}}, "ground_state": {"method": "r²SCAN", "program": "our DFT code", "energy_above_hull_meV_per_atom": 29, "magnetic_order": "none"}, "notes_on_the_results": {"notes": ["Aligned by the mean electrostatic potential, HSE06's valence-band top lies 0.54 eV below r²SCAN's, and its conduction-band bottom 0.18 eV above r²SCAN's, whose gap is 3.45 eV with the supercell's settings. These values leave out spin–orbit coupling, which narrows the ground state's gap by 0.41 eV. Unless it is said below, a deep level stays put while those edges move, so its depth changes by that edge's shift.", "The level (−2/−3) isn't settled: at a charge of −2, the search for a trapped hole found only one that has at most a quarter of its orbital on any one atom, and whose depth this method can't give. Such a carrier can still be a small polaron that one atom shares with its neighbours. By r²SCAN or r²SCAN+rVV10, with the self-interaction taken out, most that we examined had over two thirds of their orbital on seven atoms. Whatever that state's energy, the charges −1 and −3 cross 0.98 eV above the valence-band top and 3.19 eV below the conduction-band bottom.", "At a charge of −3, its 5 nearest O (at first 2.19 to 2.53 Å away) move by 0.1 to 0.7 Å outwards. At a charge of +1, its 5 nearest O (at first 2.19 to 2.53 Å away) move by up to 0.6 Å outwards and 0.1 Å inwards.", "At a charge of −1 it or the atoms near it can rearrange, but the best such structure that was found misses being stable by 0.00 eV where it comes nearest: its 5 nearest O (at first 2.19 to 2.53 Å away) move by up to 0.6 Å outwards.", "These energies put the crystal 29 meV per atom above its competing phases of other formulas, which is within the functional's error, so it is taken as level with them, which narrows the chemical potentials' range or fixes them.", "The following capture's numbers are only for information, and aren't settled, since the energy of one of its two charges isn't. At a charge of +1 the defect can capture an electron from the conduction-band bottom, which frees 3.03 eV. The atoms then move, by 3.2 amu^½ Å in mass-weighted distance, and give 0.83 eV to phonons, so the emission peaks at 2.20 eV. Of that relaxation, 0.17 eV is the correction for the cell's size, mostly for the ions' polarisation beyond it. The motion and its forces are only those within the cell. By the forces that set off that motion, the phonons' mean energy is 44 meV, and so the Huang–Rhys factor is 19. That makes the band 0.45 eV wide at half its height in the cold, and 0.54 eV at 300 K. The two states' parabolas cross 1.5 eV up, which is the classical barrier to capture without light. Any error in HSE06's gap passes into these energies. This capture is at the level (+1/0), 1.14 eV above the valence-band top and 3.03 eV below the conduction-band bottom. That isn't among the levels above, since the state at a charge of 0 misses being stable by 0.16 eV where it comes nearest. In that state, with one unpaired electron and 71% of the atoms' spin on four O and one Bi, its 5 nearest O (at first 2.19 to 2.53 Å away) move by up to 0.6 Å outwards.", "These further numbers aren't settled. By r²SCAN's own states, at +1, 0, −1 and −3, (+1/−3) lies 0.99 eV above the valence-band top. At a charge of −2 the search for a trapped hole found one that is bound by 0.92 eV, but only 21% of it lies on its leading atom. The distortion that traps the hole costs 0.70 eV, so that its light would peak at 2.56 eV.", "With the Fermi level at the conduction-band bottom, In on Bi's site and a distant vacancy of In together cost 1.2 eV less, so there this vacancy may turn into such a pair. Whether a charge more positive than −2 is stable isn't known, since that turns on an energy that this method can't give.", "These numbers aren't settled, and are only for information. The charges that came out stable are +1 and −3. With the Fermi level at the valence-band top, the formation energy came out at 2.93 eV at a charge of +1, 4.08 eV at 0, 4.91 eV at −1 and 6.69 eV or less at −2. A bound isn't a run's energy, but that of the next charge with a weakly bound carrier added. Counted from the valence-band top, the runs put the level (+1/−3) at 0.98 eV.", "O₂ is taken as no richer than at 1000 K and 1 bar, and all else is at 0 K. With the Fermi level less than 1.88 eV below the conduction-band bottom its energy is below zero, so it would form until it had pushed the Fermi level back.", "The remaining notes are on the crystal's structure and ground state.", "Without spin–orbit coupling, a wide gap in r²SCAN of an oxide of Bi is typically within about 10% of the measured edge of absorption."]}, "run_times": {"this_property": ["Our DFT code, r²SCAN single point (20 atoms, 36 k-points): 16 s on 4 vCPUs (AMD EPYC).", "Our DFT code, HSE06 single point with band energies (20 atoms, 24 k-points, bands at 7 k-points): 2.0 min on 16 vCPUs (AMD EPYC).", "Our DFT code, r²SCAN single point with band energies (20 atoms, 64 k-points, bands at 4 k-points): 19 s on 4 vCPUs (AMD EPYC).", "Our DFT code, r²SCAN DFPT Γ-point phonons, permittivity and Born charges with their ground state (20 atoms, 36 k-points, further k-points of its own for the field's response): 62 s on 16 vCPUs (AMD EPYC).", "pydefect, finite-size charge corrections, 56 runs: 2 to 4 s each on 4 vCPUs (AMD EPYC), summing to 2.3 min.", "Its runs, timed or not, include those on the perfect crystal, and any on an element, but not those behind its hull of competing phases."]}}